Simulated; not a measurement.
{"formula": "C11H9ClN4OS2", "space_group": "P-1", "property": "spin–orbit splittings at the band edges", "method": {"name": "r²SCAN with spin–orbit coupling", "program": "dft", "known_error": "In our tests on 11 semiconductors with no atom heavier than tellurium, r²SCAN's split-off energies were typically 5% under the measured ones (in Carrier and Wei, arXiv:cond-mat/0403409), while its gaps are usually too narrow, and its spin splittings have had only one test against measurement (Sakano et al., arXiv:1205.3005)."}, "notes": ["The bands, and so the gap, were made self-consistent with spin–orbit coupling, with no atom moved.", "The crystal has an inversion, which with time reversal keeps every level twofold, so no band's spins are split.", "Coordinates of k are in the reciprocal axes of the conventional cell.", "The remaining notes are on the crystal's structure and ground state.", "In a crystal of molecules, the gap in r²SCAN+rVV10 was typically 35 to 45% narrower than by G₀W₀ in our tests."], "structure": {"cell": {"a": 7.341, "b": 8.59, "c": 11.189, "alpha": 69.69, "beta": 87, "gamma": 75.88}, "sites": [["C", "2i", 0.1173, 0.3633, 0.38], ["C", "2i", 0.1299, 0.8079, 0.4886], ["C", "2i", 0.2042, 0.0793, 0.8051], ["C", "2i", 0.2016, 0.9377, 0.9136], ["C", "2i", 0.2478, 0.2228, 0.8154], ["C", "2i", 0.2414, 0.9407, 0.0321], ["C", "2i", 0.2894, 0.2232, 0.9347], ["C", "2i", 0.2862, 0.0833, 0.0459], ["C", "2i", 0.2876, 0.8887, 0.4952], ["C", "2i", 0.3358, 0.0806, 0.1707], ["C", "2i", 0.381, 0.4809, 0.3702], ["H", "2i", 0.008, 0.9046, 0.436], ["H", "2i", 0.1766, 0.0787, 0.7114], ["H", "2i", 0.1689, 0.8254, 0.905], ["H", "2i", 0.1708, 0.7164, 0.439], ["H", "2i", 0.2504, 0.3325, 0.7307], ["H", "2i", 0.2405, 0.8318, 0.1177], ["H", "2i", 0.4192, 0.1676, 0.1754], ["H", "2i", 0.4604, 0.0325, 0.3858], ["H", "2i", 0.4964, 0.543, 0.3482], ["O", "2i", 0.3501, 0.8806, 0.5984], ["N", "2i", 0.1871, 0.3355, 0.4931], ["N", "2i", 0.2857, 0.9751, 0.2722], ["N", "2i", 0.3379, 0.4041, 0.4864], ["N", "2i", 0.3534, 0.9738, 0.3836], ["S", "2i", 0.0739, 0.7028, 0.6516], ["S", "2i", 0.237, 0.477, 0.2552], ["Cl", "2i", 0.3479, 0.404, 0.9439]], "relaxed_in": "r²SCAN+rVV10", "starting_structure": "a measured one from the Crystallography Open Database"}, "values": {"r²SCAN_gap_without_the_coupling_eV": 2.89, "r²SCAN_gap_with_the_coupling_eV": 2.89, "valence_top_at": "zone-boundary point k = (0.5, 0, 0)", "conduction_bottom_at": "near k = (0.17, −0.08, 0.08)", "valence_spin_splitting_meV": 0, "valence_spin_splitting_coefficient_α_eV_Å": 0, "conduction_spin_splitting_meV": 0, "conduction_spin_splitting_coefficient_α_eV_Å": 0}, "ground_state": {"method": "r²SCAN+rVV10", "program": "dft", "energy_above_hull_meV_per_atom": 331, "magnetic_order": "none"}, "notes_on_the_results": {"notes": ["Without the coupling, neither edge is a threefold level that lies clear of the other bands, so no split-off energy is given.", "The remaining notes are on the crystal's structure and ground state.", "Its volume ends 6% smaller than in the measured structure from which it began. The calculation leaves out thermal and zero-point expansion."]}, "run_times": {"this_property": ["r²SCAN single point, 2 runs (56 atoms): 15 s (18 k-points) and 15 s (72 k-points) on 16 vCPUs.", "r²SCAN single point with band energies, 3 runs (56 atoms, 18 k-points): from 16 s (bands at 30 k-points) to 34 s (bands at 15 k-points) on 16 vCPUs, summing to 74 s.", "r²SCAN+SOC single point with band energies (56 atoms, 18 k-points, with a search for the band edges over many further k-points): 46 s on 16 vCPUs (Intel Xeon).", "Together these used 40 vCPU-minutes."]}}